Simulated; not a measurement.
{"material": "amorphous SiO₂/largely crystalline HfO₂ with an oxide layer of Y, at 3.6×10¹⁴ cations/cm²", "family": "thinner and thicker dipole layers between amorphous silica and largely crystalline hafnia", "design": {"dopant": "Y", "codopant": null, "share": 50, "cations": 4}, "added_cations_1e14_per_cm2": {"Y": 3.63}, "method": "Learned potentials made this structure. NEP89 quenched the two films, and PET-MAD relaxed them, and then, with every mass set to 25 u, melted the middle of the stack at 5000 K, held it at 3200 K for 4.5 ps, cooled it to 1400 K in 9 ps and then to 100 K, and relaxed it. r²SCAN at 500 eV (PAW, Γ point, dipole correction) then relaxed it for up to 12 steps, towards 0.12 eV/Å. Atoms tagged 0 stayed where the potentials put them, and those tagged 2 moved as one body. The undoped stacks' and crystalline oxides' values were calculated beforehand in the DFT code, with the same PAW files. A threshold shift is the vacuum step of a blank, which is the same stack with a layer of HfO₂, less this stack's. The blank's layer has as many cations as this one. What HSE06 adds to the blank is taken from a blank with eight. No cell was tested for whether bonds still join the silica to the hafnia.", "check_against_measurements": "At this dose the method failed its check. With La, Al and Y, mean shifts from the blank were 0.165 V off, where predicting no shift gives 0.166, though the three came out in the measured order. From the stack with no layer, which wasn't the check's zero, they were 0.05 V off. The measured values were interpolated or scaled from other doses, and the other elements and quantities are unchecked at this one. Measured with Y alone, in other stacks: −0.14 V for 0.1 nm of its oxide, and −0.22 V for 0.7 nm (Zheng et al., IEEE Transactions on Electron Devices, 2022).", "limits": "There is no silicon channel, gate metal or fixed charge, and the layer was put at the interface by hand. The potentials have no explicit long-range electrostatics. PET-MAD's energies favour large dipoles more than r²SCAN's do, so it probably exaggerates differences between layers. The slab's free faces can set its gap. The melt's height is fixed by an assumed volume for each oxide, which the added thickness mostly repeats.", "note": "This is one small glass. Its step scatters from glass to glass by 0.6 to 1.2 V, depending on the layer, so only the mean of many is a prediction. A state's shares are as the DFT code divides it among the atoms, and another division would give other shares.", "zero_of_the_shifts": "The blank only adds HfO₂ to HfO₂, which should shift nothing, yet its vacuum step lies 0.21 ± 0.05 V from that of the stack with no layer, for an unknown cause. So the zero of these shifts is unsure by about that much, and those from the blank were mostly more negative than the measured ones. This layer's mean shift is negative from the blank and positive from the stack with no layer, so the calculation doesn't show which way it moves a threshold.", "threshold_shift_of_all_cells_V": {"mean": -0.165, "standard_error": 0.071, "cells": 128, "mean_from_the_stack_with_no_layer": 0.048}, "r2SCAN": {"vacuum_step_hafnia_less_silica_eV": -2.1, "slab_gap_eV": 3.332, "highest_filled_state_shares": {"O": 0.95, "Si": 0.02, "Hf": 0.0, "Y": 0.03}, "lowest_empty_state_shares": {"O": 0.39, "Si": 0.0, "Hf": 0.61, "Y": 0.0}, "threshold_shift_V": 1.339, "largest_force_left_eV_per_angstrom": 0.11, "dopants": {"Y": {"effective_coordination_number": 4.1, "oxygen_bond_angstrom": 2.195, "share_of_its_oxygens_on_Si": 0.56, "share_of_its_oxygens_on_Hf": 0.5}}, "Si_O_Si_bridges": 41, "oxygens_on_one_Si": 14, "O_O_bonds": 0}, "structure_from_the_learned_potentials": {"cell_angstrom": [10.5, 10.5, 28.0], "elements": "O Si O O O Si Si Si Si O O Si O O Si O O Si O O O Si O O O O O Si Si Si O O O O O Si O Si O Si O O O Si Si O O O Si Si O O Si O Si O O O O O O Si O O Si O O O O O O Si Hf O O Hf O Hf O Hf O O Hf O Hf O O O O O Hf Hf Hf O O Hf O O O Hf O Hf O Hf O O O O Hf Hf Hf Hf O Hf O O O Hf O O O O O Hf O Hf O O O O Hf O O O O Hf O O O O O Hf O O O O Y O O Y Y Y O O", "tags": "0001011010000111101011011110001101000101110000011001111010000110010101112222112111222211111122212211222211112211122221122121221111122111212222111111111111", "positions_angstrom": [[9.705, 2.914, 5.407], [5.353, 4.503, 6.818], [2.316, 9.972, 5.932], [6.675, 2.906, 10.127], [0.91, 6.389, 7.748], [3.658, 7.893, 15.384], [6.794, 9.847, 10.995], [0.956, 6.766, 6.149], [2.266, 8.543, 11.1], [6.154, 0.969, 8.014], [7.594, 1.298, 5.845], [10.492, 2.656, 8.558], [0.578, 3.699, 7.462], [7.58, 8.969, 9.885], [5.166, 3.42, 9.683], [1.702, 7.399, 10.107], [2.174, 9.981, 10.281], [9.18, 1.547, 6.184], [5.424, 10.312, 10.295], [6.654, 5.392, 6.439], [2.312, 2.951, 11.669], [4.651, 8.984, 12.716], [1.204, 1.643, 8.936], [4.166, 10.441, 13.014], [7.817, 0.522, 11.445], [4.293, 0.809, 16.723], [1.451, 8.762, 12.479], [7.882, 5.614, 7.444], [3.874, 9.891, 6.469], [2.011, 6.292, 8.933], [3.316, 6.298, 15.661], [6.792, 6.571, 10.685], [5.508, 2.968, 6.301], [2.817, 5.469, 12.38], [10.183, 0.298, 5.834], [0.75, 9.684, 6.397], [4.953, 0.424, 5.766], [7.857, 7.406, 9.701], [9.308, 1.839, 7.782], [2.824, 4.386, 11.191], [10.096, 10.454, 10.27], [4.475, 4.216, 10.899], [0.666, 5.363, 5.325], [6.073, 1.426, 6.448], [3.725, 6.947, 6.631], [9.153, 5.271, 6.6], [5.13, 4.514, 8.439], [2.155, 4.885, 9.735], [8.065, 6.081, 11.654], [10.303, 4.247, 6.141], [4.221, 5.457, 6.174], [9.605, 3.179, 9.828], [0.962, 0.076, 9.389], [0.429, 6.034, 17.749], [8.076, 3.718, 10.013], [3.804, 10.355, 8.033], [9.504, 4.839, 15.858], [2.442, 7.147, 5.695], [4.506, 8.368, 6.394], [0.769, 9.697, 8.031], [0.193, 8.203, 5.932], [9.384, 0.085, 11.723], [9.126, 6.844, 10.619], [7.91, 7.113, 8.095], [4.909, 0.551, 8.982], [3.83, 8.268, 11.506], [7.689, 4.542, 8.665], [4.347, 2.032, 9.42], [3.37, 6.848, 8.227], [6.287, 8.971, 12.305], [9.749, 9.552, 15.227], [9.652, 5.031, 17.45], [0.872, 6.566, 22.236], [0.863, 2.564, 20.668], [0.871, 5.089, 20.852], [4.37, 1.312, 22.248], [0.503, 1.063, 16.818], [2.321, 0.146, 16.509], [2.621, 5.415, 22.668], [4.296, 2.261, 18.451], [4.556, 8.487, 16.657], [9.622, 3.822, 18.643], [6.119, 3.975, 21.142], [6.121, 0.163, 22.675], [0.868, 1.308, 22.248], [7.867, 10.342, 20.854], [9.546, 1.176, 18.814], [4.585, 7.877, 14.0], [2.6, 3.779, 19.032], [10.32, 0.961, 12.722], [6.188, 4.825, 17.282], [6.097, 10.23, 16.827], [7.87, 6.564, 22.239], [4.366, 7.812, 20.661], [0.87, 10.344, 20.847], [2.535, 4.903, 17.287], [2.618, 2.605, 22.623], [7.865, 2.565, 20.663], [0.967, 9.169, 17.252], [0.781, 2.333, 18.415], [6.122, 7.855, 22.616], [7.869, 1.313, 22.247], [4.37, 10.34, 20.859], [2.62, 3.973, 21.147], [4.678, 3.357, 13.909], [6.423, 9.982, 14.965], [8.257, 5.839, 17.875], [6.314, 5.454, 15.371], [6.119, 9.227, 21.144], [9.619, 9.229, 21.133], [9.571, 10.144, 17.239], [0.63, 9.96, 13.81], [7.874, 0.755, 16.956], [4.37, 6.56, 22.243], [2.613, 7.858, 22.613], [9.612, 2.609, 22.624], [7.865, 7.815, 20.654], [1.077, 7.785, 18.588], [2.805, 6.562, 18.433], [9.621, 5.42, 22.666], [4.369, 5.088, 20.853], [7.793, 8.649, 16.856], [9.62, 7.86, 22.603], [4.359, 7.85, 18.61], [4.366, 2.561, 20.663], [2.618, 9.226, 21.139], [5.869, 6.502, 18.401], [8.196, 4.455, 11.498], [2.517, 1.252, 18.416], [4.329, 3.897, 17.107], [7.669, 7.645, 18.536], [9.621, 0.165, 22.664], [6.12, 5.413, 22.667], [9.554, 8.674, 18.903], [2.723, 9.002, 19.074], [7.766, 2.214, 18.433], [2.615, 0.163, 22.667], [6.089, 9.022, 18.932], [7.869, 5.092, 20.851], [0.872, 7.814, 20.65], [6.116, 2.606, 22.618], [9.618, 3.977, 21.147], [6.008, 1.195, 18.567], [2.446, 8.925, 15.238], [1.923, 0.845, 14.653], [6.166, 3.69, 19.033], [3.33, 1.892, 13.218], [1.168, 3.612, 16.889], [7.461, 3.371, 16.746], [4.416, 5.375, 13.763], [7.929, 4.35, 14.617], [7.896, 8.642, 14.291], [7.996, 6.345, 13.243], [9.244, 9.235, 12.646]]}, "structure_after_r2SCAN": {"cell_angstrom": [10.5, 10.5, 28.0], "elements": "O Si O O O Si Si Si Si O O Si O O Si O O Si O O O Si O O O O O Si Si Si O O O O O Si O Si O Si O O O Si Si O O O Si Si O O Si O Si O O O O O O Si O O Si O O O O O O Si Hf O O Hf O Hf O Hf O O Hf O Hf O O O O O Hf Hf Hf O O Hf O O O Hf O Hf O Hf O O O O Hf Hf Hf Hf O Hf O O O Hf O O O O O Hf O Hf O O O O Hf O O O O Hf O O O O O Hf O O O O Y O O Y Y Y O O", "tags": "0001011010000111101011011110001101000101110000011001111010000110010101112222112111222211111122212211222211112211122221122121221111122111212222111111111111", "positions_angstrom": [[9.705, 2.914, 5.407], [5.353, 4.503, 6.818], [2.316, 9.972, 5.932], [6.652, 2.954, 10.176], [0.91, 6.389, 7.748], [3.541, 7.956, 15.157], [6.818, 9.882, 10.942], [0.956, 6.766, 6.149], [2.254, 8.536, 11.034], [6.154, 0.969, 8.014], [7.594, 1.298, 5.845], [10.492, 2.656, 8.558], [0.578, 3.699, 7.462], [7.6, 9.016, 9.829], [5.144, 3.436, 9.69], [1.665, 7.389, 10.077], [2.154, 9.99, 10.264], [9.18, 1.547, 6.184], [5.425, 10.314, 10.283], [6.654, 5.392, 6.439], [2.239, 2.931, 11.591], [4.634, 9.025, 12.561], [1.204, 1.643, 8.936], [4.102, 10.466, 12.847], [7.816, 0.571, 11.406], [4.173, 0.93, 16.498], [1.443, 8.698, 12.41], [7.882, 5.614, 7.444], [3.874, 9.891, 6.469], [2.011, 6.292, 8.933], [3.231, 6.362, 15.429], [6.809, 6.614, 10.649], [5.508, 2.968, 6.301], [2.661, 5.477, 12.29], [10.183, 0.298, 5.834], [0.75, 9.684, 6.397], [4.953, 0.424, 5.766], [7.873, 7.452, 9.671], [9.308, 1.839, 7.782], [2.737, 4.37, 11.132], [10.05, 10.448, 10.172], [4.413, 4.239, 10.892], [0.666, 5.363, 5.325], [6.073, 1.426, 6.448], [3.725, 6.947, 6.631], [9.153, 5.271, 6.6], [5.13, 4.514, 8.439], [2.121, 4.858, 9.67], [8.094, 6.135, 11.599], [10.303, 4.247, 6.141], [4.221, 5.457, 6.174], [9.595, 3.18, 9.832], [0.95, 0.082, 9.366], [0.291, 6.124, 17.47], [8.07, 3.73, 10.012], [3.804, 10.355, 8.033], [9.397, 4.912, 15.589], [2.442, 7.147, 5.695], [4.506, 8.368, 6.394], [0.769, 9.697, 8.031], [0.193, 8.203, 5.932], [9.38, 0.078, 11.634], [9.149, 6.882, 10.567], [7.91, 7.113, 8.095], [4.909, 0.551, 8.982], [3.834, 8.26, 11.369], [7.689, 4.542, 8.665], [4.35, 2.036, 9.428], [3.37, 6.848, 8.227], [6.282, 8.985, 12.221], [9.631, 9.646, 15.051], [9.501, 5.149, 17.168], [0.718, 6.694, 21.95], [0.71, 2.691, 20.382], [0.718, 5.217, 20.566], [4.216, 1.44, 21.963], [0.409, 1.149, 16.606], [2.223, 0.205, 16.369], [2.468, 5.543, 22.382], [4.183, 2.378, 18.178], [4.418, 8.613, 16.41], [9.483, 3.95, 18.36], [5.966, 4.103, 20.856], [5.968, 0.291, 22.389], [0.715, 1.436, 21.962], [7.714, 10.47, 20.568], [9.415, 1.314, 18.571], [4.522, 7.93, 13.831], [2.442, 3.912, 18.756], [10.363, 0.93, 12.593], [6.041, 4.935, 16.983], [5.976, 10.348, 16.578], [7.717, 6.692, 21.953], [4.213, 7.94, 20.375], [0.716, 10.472, 20.561], [2.403, 5.006, 16.996], [2.465, 2.733, 22.337], [7.712, 2.693, 20.377], [0.813, 9.248, 17.01], [0.663, 2.466, 18.144], [5.969, 7.982, 22.33], [7.716, 1.441, 21.961], [4.217, 10.468, 20.574], [2.466, 4.101, 20.861], [4.622, 3.426, 13.784], [6.327, 10.1, 14.734], [8.114, 5.958, 17.583], [6.209, 5.564, 15.094], [5.966, 9.354, 20.858], [9.466, 9.357, 20.847], [9.449, 10.27, 17.013], [0.618, 9.92, 13.708], [7.751, 0.867, 16.716], [4.217, 6.687, 21.958], [2.46, 7.985, 22.328], [9.459, 2.737, 22.339], [7.712, 7.942, 20.368], [0.926, 7.863, 18.319], [2.656, 6.674, 18.147], [9.468, 5.548, 22.38], [4.216, 5.216, 20.567], [7.633, 8.749, 16.598], [9.467, 7.988, 22.318], [4.21, 7.942, 18.337], [4.213, 2.689, 20.377], [2.465, 9.354, 20.853], [5.719, 6.608, 18.102], [8.2, 4.502, 11.491], [2.398, 1.376, 18.203], [4.196, 4.001, 16.839], [7.512, 7.75, 18.264], [9.468, 0.293, 22.378], [5.967, 5.541, 22.381], [9.395, 8.786, 18.642], [2.58, 9.121, 18.778], [7.636, 2.339, 18.164], [2.462, 0.291, 22.381], [5.937, 9.126, 18.668], [7.716, 5.22, 20.565], [0.719, 7.942, 20.364], [5.963, 2.734, 22.332], [9.465, 4.105, 20.862], [5.887, 1.312, 18.328], [2.293, 8.944, 15.041], [1.866, 0.867, 14.518], [6.023, 3.812, 18.752], [3.293, 1.916, 13.135], [1.069, 3.692, 16.59], [7.323, 3.48, 16.473], [4.378, 5.428, 13.51], [7.832, 4.397, 14.363], [7.806, 8.68, 14.165], [7.991, 6.434, 13.168], [9.212, 9.214, 12.514]]}, "run_times": ["melt and quench of 2 cells with the learned potential PET-MAD, 64 runs (154 atoms): 2,004 to 4,438 s each on 4 vCPUs (AMD EPYC, Intel Xeon).", "r²SCAN relaxation, 128 runs (154 atoms): 98 to 738 s each on 16 vCPUs (AMD EPYC, Intel Xeon).", "HSE06 single point, 4 runs (154 atoms): 364 to 607 s each on 16 vCPUs (AMD EPYC)."]}